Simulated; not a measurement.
{"formula": "Sr5Al5Sn", "space_group": "P-6m2", "property": "optical response and colour of a metal", "method": {"name": "r²SCAN", "program": "dft", "known_error": "In our tests on 21 metals, its reflectance near 633 nm missed the measured one by 4 percentage points in the median, but by 19 to 28 in copper, TiN and AuAl₂, and in an earlier test by 38 in VN."}, "notes": ["The spectrum is that of independent particles, without local fields or spin–orbit coupling. The free electrons' damping isn't calculated, but taken as 0.1 eV. The transitions between bands are smeared by 0.1 eV, and their lifetimes, which would smooth peaks and dips, are left out.", "A reflectance is a flat surface's at normal incidence, and the colour is that of its mirror reflection in daylight. They and ε are means over polarisations. The film is free-standing and has that mean ε, and the sunlight is AM1.5G. The sphere is far smaller than the wavelength, and a value for a range is a mean over photon energy. The dip is the lowest clear local minimum from 390 to 750 nm, and its place is only rough.", "The lowest plasmon is taken as the first energy at which ε₁ rises through zero with an ε₂ under 2, or under 5 if that zero is sharp. The strongest peak of energy loss can lie far higher. Over 8 eV ε₁ often grazes zero, so the plasmon can be many eV wide, and another zero could have counted. Its energy hasn't been tested against measurement."], "structure": {"cell": {"a": 5.82, "c": 10.836}, "sites": [["Sr", "1a", 0, 0, 0], ["Sr", "2h", "1/3", "2/3", 0.3265], ["Sr", "2i", "2/3", "1/3", 0.1946], ["Al", "2g", 0, 0, 0.3087], ["Al", "3k", 0.8274, 0.1726, 0.5], ["Sn", "1c", "1/3", "2/3", 0]], "relaxed_in": "r²SCAN", "starting_structure": "a calculated one, made by putting other elements into a structure from the Materials Project or the Crystallography Open Database and relaxing it with the learned potential PET-OMat"}, "values": {"unscreened_plasma_energy_of_free_electrons_eV": 2.49, "least_unscreened_plasma_energy_over_polarisations_eV": 2.41, "polarisation_of_plasmon_and_onset": "none, as they are those of the mean ε", "lowest_plasmon_eV": 11.37, "interband_onset_eV": null, "reflectance_percent": {"450 nm": 52, "550 nm": 54, "633 nm": 54, "650 nm": 53}, "permittivity_at_633_nm": {"ε1": 2.0, "ε2": 22}, "dip_in_reflectance": {"wavelength_nm": 400, "reflectance_percent": 49}, "interband_ε2": {"0.5 eV": 21, "0.75 eV": 20, "1 eV": 25, "1.25 eV": 29, "1.5 eV": 24, "2 eV": 22, "3 eV": 12, "5 eV": 4.7}, "colour_CIELAB": {"L*": 79, "a*": 0, "b*": 2, "C*": 2}, "sunlight_absorbed_by_an_opaque_piece_percent": 47, "daylight_through_a_10_nm_film_percent": 24, "width_of_hyperbolic_range_eV": 0.0, "absorption_of_a_small_sphere_in_water_um2_per_um3": {"400 to 700 nm": 17, "700 to 1350 nm": 4.8}, "mean_interband_ε2_from_800_to_2500_nm": 24}, "ground_state": {"method": "r²SCAN", "program": "dft", "energy_above_hull_meV_per_atom": 2, "magnetic_order": "none"}, "notes_on_the_results": {"notes": ["The free electrons' plasma energy is 2.49 eV (2.5 across c and 2.4 along c). The mean ε₁ first rises through zero at 0.45 eV, but with an ε₂ of 29 that is too damped to count as a plasmon. The lowest zero that is sharp, or has little loss, is the plasmon at 11.37 eV.", "Up to 8 eV, the mean ε₂ of the transitions between bands has a local peak of 29 at 1.3 eV. It is already over 1 at 0.3 eV, the lowest energy that is looked at, so no onset is given. A clear window, in which it stays under 1 just above the plasmon, is looked for only where the plasmon lies under 5 eV.", "At 633 nm, depending on the polarisation, it reflects 53% across c and 55% along c, a contrast of 3 points by the unrounded values.", "The absorption of a small sphere of it in water has no strong, clear peak between 0.5 and 5 eV, but rises to 108 μm² per μm³ by 5 eV. The sphere's plasmon needs ε₁ near −3.5 and a small ε₂.", "From 2.00 eV to 2.10 eV, ε₁ is negative for one polarisation and positive for another, and that is the widest of several such stretches. But to count as hyperbolic it has to be larger in size than ε₂ in both, and no such range is 0.05 eV wide. Within that stretch it comes nearest at 2.04 eV, where ε is 1.3 + 21i across c and −1.6 + 23i along c."]}, "run_times": {"this_property": ["r²SCAN single point with independent-particle optics (11 atoms, 256 k-points, 152 bands, k·p interpolation between the k-points): 2.1 min on 4 vCPUs (AMD EPYC)."]}}